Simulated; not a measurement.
{"material": "amorphous Si₀.₉Er₀.₁O₁.₆₇N₀.₁₉ on GaN", "family": "amorphous insulators on GaN and silicon carbide", "design": {"channel": "GaN", "host": "Si", "guest": "Er", "share": 0.1, "nitrogen": 0.1}, "what": "one periodic stack of amorphous Si₀.₉Er₀.₁O₁.₆₇N₀.₁₉ and GaN(0001), with two interfaces", "formula": "Er4Ga120H18N128O79Si38", "method": "Quenched from the melt with the learned potential PET-MAD, and partly relaxed in r²SCAN (our DFT code) with the channel's inner planes held. The barriers use this stack's line-up, HSE06 edges for the channel, and dielectric-dependent PBE0 edges for the vibrating glass. The channel is two mirrored halves, whose backs are capped with hydrogen and face each other across a gap.", "check_against_measurements": {"summary": "Barriers for holes were compared with 18 photoemission values from three groups, mostly of simple oxides on GaN. A change of insulator within one group's values was 0.63 eV off, against 1.03 eV for predicting no change, but among the metal oxides alone it was hardly better than predicting no change. Barriers for electrons failed the same check (1.6 eV off, no better than no change), and oxynitrides, the interface's own dipole and the other properties are unchecked.", "properties": {"barrier for holes": {"bar": "missed, with an error in a change of 0.63 eV, where 0.5 was allowed and predicting no change gives 1.03", "least_change_taken_as_resolved": "0.65 eV"}}, "failed": {"barrier for electrons": "an error in a change of 1.63 eV, against a bar of 0.50 and 1.60 for predicting no change"}}, "known_limit": "Against 12 measured cases on GaN and SiC, ten of this method's conduction edges were within about 0.8 eV, as often high as low. MgO's was about 3 eV too low, and that of an oxide of Al and Ti 1.5 eV too high. So a change in the barrier for electrons between insulators was no better than predicting none. Where our DFT code holds a lanthanide's 4f shell in the core, it uses pslibrary's PAW files with an added f projector. That projector was set by agreement with VASP, so a repeat in VASP isn't wholly independent.", "caveats": ["The learned potential treated Er as Y. DFT has Er with its 4f shell in the core, so the edges leave out any 4f levels.", "By our own rule, a cell is partly crystallised if its cations' strongest Bragg peak is over half a perfect crystal's. Glassy ones have 0.15 to 0.4 of it, and some lie between.", "The hybrid's gaps of these glasses can miss those of real films by about 2 eV either way. Silica's is 9.9 eV against a measured 8.9 (Afanas'ev and Stesmans, 2000), and MgO's barriers on GaN are 2.3 eV for holes and 0.1 for electrons, against a measured 1.2 and 2.8 (Supardan and colleagues, 2019)."], "against_photoemission": "This very pair wasn't compared. In the check's SiO₂ on GaN, the barrier for holes is within 0.1 eV of the median of 2 series of measurements (whose values span 1.2 eV). Nitrogen moves the valence edge, and this design may miss by another amount.", "quench_ps": 13.8, "partly_crystallised": false, "strongest_bragg_peak_of_the_cations": 0.209, "barriers_ev": {"electrons": 4.009, "holes": 0.577}, "r2scan_gap_at_one_k_point_ev": 0.593, "largest_force_left_ev_angstrom": 0.094, "structure_from_learned_potential": {"lattice_angstrom": [[9.567, 5.524, 0.0], [-9.567, 5.524, 0.0], [0.0, 0.0, 48.153]], "sites_fractional": [["Ga", 0.0071, 0.5142, 0.586], ["Ga", 0.1638, 0.8394, 0.5824], ["Ga", 0.9971, 0.0039, 0.5854], ["Ga", 0.1734, 0.3392, 0.5838], ["Ga", 0.3377, 0.6728, 0.5793], ["Ga", 0.3336, 0.1689, 0.5763], ["Ga", 0.5046, 0.5045, 0.5791], ["Ga", 0.6695, 0.838, 0.5806], ["Ga", 0.5061, 0.0029, 0.5876], ["Ga", 0.6717, 0.3363, 0.583], ["Ga", 0.8377, 0.6725, 0.579], ["Ga", 0.835, 0.171, 0.5805], ["N", 0.1702, 0.6754, 0.5688], ["N", 0.3386, 0.0028, 0.5714], ["N", 0.1658, 0.1681, 0.5699], ["N", 0.3372, 0.5033, 0.5682], ["N", 0.5034, 0.8406, 0.5687], ["N", 0.5023, 0.3348, 0.569], ["N", 0.6711, 0.6724, 0.5676], ["N", 0.8365, 0.0038, 0.5682], ["N", 0.6637, 0.1692, 0.5695], ["N", 0.8383, 0.5033, 0.5694], ["N", 0.9994, 0.8418, 0.5683], ["N", 0.0066, 0.3441, 0.5717], ["Ga", 0.166, 0.6671, 0.5286], ["Ga", 0.3349, 0.9982, 0.529], ["Ga", 0.164, 0.1661, 0.5285], ["Ga", 0.3331, 0.4999, 0.528], ["Ga", 0.5009, 0.8353, 0.5285], ["Ga", 0.5019, 0.3343, 0.5277], ["Ga", 0.6678, 0.6685, 0.5275], ["Ga", 0.8343, 0.0002, 0.5284], ["Ga", 0.6651, 0.1661, 0.5292], ["Ga", 0.8348, 0.4998, 0.5288], ["Ga", 0.0001, 0.8354, 0.5283], ["Ga", 0.0012, 0.3359, 0.5297], ["N", 0.0, 0.5, 0.5154], ["N", 0.1667, 0.8333, 0.5154], ["N", 0.0, 0.0, 0.5154], ["N", 0.1667, 0.3333, 0.5154], ["N", 0.3333, 0.6667, 0.5154], ["N", 0.3333, 0.1667, 0.5154], ["N", 0.5, 0.5, 0.5154], ["N", 0.6667, 0.8333, 0.5154], ["N", 0.5, 0.0, 0.5154], ["N", 0.6667, 0.3333, 0.5154], ["N", 0.8333, 0.6667, 0.5154], ["N", 0.8333, 0.1667, 0.5154], ["Ga", 0.0, 0.5, 0.4748], ["Ga", 0.1667, 0.8333, 0.4748], ["Ga", 0.0, 0.0, 0.4748], ["Ga", 0.1667, 0.3333, 0.4748], ["Ga", 0.3333, 0.6667, 0.4748], ["Ga", 0.3333, 0.1667, 0.4748], ["Ga", 0.5, 0.5, 0.4748], ["Ga", 0.6667, 0.8333, 0.4748], ["Ga", 0.5, 0.0, 0.4748], ["Ga", 0.6667, 0.3333, 0.4748], ["Ga", 0.8333, 0.6667, 0.4748], ["Ga", 0.8333, 0.1667, 0.4748], ["N", 0.1667, 0.6667, 0.4615], ["N", 0.3333, 1.0, 0.4615], ["N", 0.1667, 0.1667, 0.4615], ["N", 0.3333, 0.5, 0.4615], ["N", 0.5, 0.8333, 0.4615], ["N", 0.5, 0.3333, 0.4615], ["N", 0.6667, 0.6667, 0.4615], ["N", 0.8333, 1.0, 0.4615], ["N", 0.6667, 0.1667, 0.4615], ["N", 0.8333, 0.5, 0.4615], ["N", 0.0, 0.8333, 0.4615], ["N", 1.0, 0.3333, 0.4615], ["Ga", 0.1667, 0.6667, 0.4209], ["Ga", 0.3333, 1.0, 0.4209], ["Ga", 0.1667, 0.1667, 0.4209], ["Ga", 0.3333, 0.5, 0.4209], ["Ga", 0.5, 0.8333, 0.4209], ["Ga", 0.5, 0.3333, 0.4209], ["Ga", 0.6667, 0.6667, 0.4209], ["Ga", 0.8333, 1.0, 0.4209], ["Ga", 0.6667, 0.1667, 0.4209], ["Ga", 0.8333, 0.5, 0.4209], ["Ga", 0.0, 0.8333, 0.4209], ["Ga", 1.0, 0.3333, 0.4209], ["N", 0.0, 0.5, 0.4076], ["N", 0.1667, 0.8333, 0.4076], ["N", 0.0, 0.0, 0.4076], ["N", 0.1667, 0.3333, 0.4076], ["N", 0.3333, 0.6667, 0.4076], ["N", 0.3333, 0.1667, 0.4076], ["N", 0.5, 0.5, 0.4076], ["N", 0.6667, 0.8333, 0.4076], ["N", 0.5, 0.0, 0.4076], ["N", 0.6667, 0.3333, 0.4076], ["N", 0.8333, 0.6667, 0.4076], ["N", 0.8333, 0.1667, 0.4076], ["Ga", 0.0, 0.5, 0.3669], ["Ga", 0.1667, 0.8333, 0.3669], ["Ga", 0.0, 0.0, 0.3669], ["Ga", 0.1667, 0.3333, 0.3669], ["Ga", 0.3333, 0.6667, 0.3669], ["Ga", 0.3333, 0.1667, 0.3669], ["Ga", 0.5, 0.5, 0.3669], ["Ga", 0.6667, 0.8333, 0.3669], ["Ga", 0.5, 0.0, 0.3669], ["Ga", 0.6667, 0.3333, 0.3669], ["Ga", 0.8333, 0.6667, 0.3669], ["Ga", 0.8333, 0.1667, 0.3669], ["N", 0.1667, 0.6667, 0.3536], ["N", 0.3333, 1.0, 0.3536], ["N", 0.1667, 0.1667, 0.3536], ["N", 0.3333, 0.5, 0.3536], ["N", 0.5, 0.8333, 0.3536], ["N", 0.5, 0.3333, 0.3536], ["N", 0.6667, 0.6667, 0.3536], ["N", 0.8333, 1.0, 0.3536], ["N", 0.6667, 0.1667, 0.3536], ["N", 0.8333, 0.5, 0.3536], ["N", 0.0, 0.8333, 0.3536], ["N", 1.0, 0.3333, 0.3536], ["H", 0.3333, 1.0, 0.3325], ["H", 0.1667, 0.1667, 0.3325], ["H", 0.3333, 0.5, 0.3325], ["H", 0.5, 0.8333, 0.3325], ["H", 0.6667, 0.6667, 0.3325], ["H", 0.6667, 0.1667, 0.3325], ["H", 0.8333, 0.5, 0.3325], ["H", 0.0, 0.8333, 0.3325], ["H", 1.0, 0.3333, 0.3325], ["Ga", 0.9987, 0.4996, 0.006], ["Ga", 0.1719, 0.8369, 0.0018], ["Ga", 0.998, 0.9914, 0.998], ["Ga", 0.1665, 0.3267, 0.0064], ["Ga", 0.3215, 0.6561, 0.9992], ["Ga", 0.3339, 0.1635, 0.0009], ["Ga", 0.5028, 0.4995, 0.0003], ["Ga", 0.6681, 0.8342, 0.9962], ["Ga", 0.4981, 0.9842, 0.0016], ["Ga", 0.6611, 0.3179, 0.0023], ["Ga", 0.8197, 0.6593, 0.9925], ["Ga", 0.8309, 0.1635, 0.9993], ["N", 0.1623, 0.6641, 0.0153], ["N", 0.3396, 0.0029, 0.0151], ["N", 0.1636, 0.1589, 0.0134], ["N", 0.3314, 0.4944, 0.0128], ["N", 0.4909, 0.8126, 0.0139], ["N", 0.5018, 0.3314, 0.0135], ["N", 0.6672, 0.6649, 0.013], ["N", 0.8356, 0.0007, 0.0121], ["N", 0.6655, 0.1584, 0.0151], ["N", 0.8271, 0.4921, 0.0117], ["N", 0.9945, 0.822, 0.011], ["N", 0.0002, 0.3311, 0.0127], ["Ga", 0.168, 0.668, 0.0552], ["Ga", 0.335, 0.0008, 0.0547], ["Ga", 0.1658, 0.1632, 0.0546], ["Ga", 0.3355, 0.5019, 0.0542], ["Ga", 0.5, 0.8303, 0.0537], ["Ga", 0.5003, 0.3336, 0.0541], ["Ga", 0.6682, 0.6678, 0.0528], ["Ga", 0.8329, 0.999, 0.0528], ["Ga", 0.6664, 0.1654, 0.0547], ["Ga", 0.8309, 0.5007, 0.0537], ["Ga", 0.9976, 0.8303, 0.0524], ["Ga", 0.9983, 0.3316, 0.0551], ["N", 0.0, 0.5, 0.0672], ["N", 0.1667, 0.8333, 0.0672], ["N", 0.0, 0.0, 0.0672], ["N", 0.1667, 0.3333, 0.0672], ["N", 0.3333, 0.6667, 0.0672], ["N", 0.3333, 0.1667, 0.0672], ["N", 0.5, 0.5, 0.0672], ["N", 0.6667, 0.8333, 0.0672], ["N", 0.5, 0.0, 0.0672], ["N", 0.6667, 0.3333, 0.0672], ["N", 0.8333, 0.6667, 0.0672], ["N", 0.8333, 0.1667, 0.0672], ["Ga", 0.0, 0.5, 0.1079], ["Ga", 0.1667, 0.8333, 0.1079], ["Ga", 0.0, 0.0, 0.1079], ["Ga", 0.1667, 0.3333, 0.1079], ["Ga", 0.3333, 0.6667, 0.1079], ["Ga", 0.3333, 0.1667, 0.1079], ["Ga", 0.5, 0.5, 0.1079], ["Ga", 0.6667, 0.8333, 0.1079], ["Ga", 0.5, 0.0, 0.1079], ["Ga", 0.6667, 0.3333, 0.1079], ["Ga", 0.8333, 0.6667, 0.1079], ["Ga", 0.8333, 0.1667, 0.1079], ["N", 0.1667, 0.6667, 0.1212], ["N", 0.3333, 1.0, 0.1212], ["N", 0.1667, 0.1667, 0.1212], ["N", 0.3333, 0.5, 0.1212], ["N", 0.5, 0.8333, 0.1212], ["N", 0.5, 0.3333, 0.1212], ["N", 0.6667, 0.6667, 0.1212], ["N", 0.8333, 1.0, 0.1212], ["N", 0.6667, 0.1667, 0.1212], ["N", 0.8333, 0.5, 0.1212], ["N", 0.0, 0.8333, 0.1212], ["N", 1.0, 0.3333, 0.1212], ["Ga", 0.1667, 0.6667, 0.1618], ["Ga", 0.3333, 1.0, 0.1618], ["Ga", 0.1667, 0.1667, 0.1618], ["Ga", 0.3333, 0.5, 0.1618], ["Ga", 0.5, 0.8333, 0.1618], ["Ga", 0.5, 0.3333, 0.1618], ["Ga", 0.6667, 0.6667, 0.1618], ["Ga", 0.8333, 1.0, 0.1618], ["Ga", 0.6667, 0.1667, 0.1618], ["Ga", 0.8333, 0.5, 0.1618], ["Ga", 0.0, 0.8333, 0.1618], ["Ga", 1.0, 0.3333, 0.1618], ["N", 0.0, 0.5, 0.1751], ["N", 0.1667, 0.8333, 0.1751], ["N", 0.0, 0.0, 0.1751], ["N", 0.1667, 0.3333, 0.1751], ["N", 0.3333, 0.6667, 0.1751], ["N", 0.3333, 0.1667, 0.1751], ["N", 0.5, 0.5, 0.1751], ["N", 0.6667, 0.8333, 0.1751], ["N", 0.5, 0.0, 0.1751], ["N", 0.6667, 0.3333, 0.1751], ["N", 0.8333, 0.6667, 0.1751], ["N", 0.8333, 0.1667, 0.1751], ["Ga", 0.0, 0.5, 0.2157], ["Ga", 0.1667, 0.8333, 0.2157], ["Ga", 0.0, 0.0, 0.2157], ["Ga", 0.1667, 0.3333, 0.2157], ["Ga", 0.3333, 0.6667, 0.2157], ["Ga", 0.3333, 0.1667, 0.2157], ["Ga", 0.5, 0.5, 0.2157], ["Ga", 0.6667, 0.8333, 0.2157], ["Ga", 0.5, 0.0, 0.2157], ["Ga", 0.6667, 0.3333, 0.2157], ["Ga", 0.8333, 0.6667, 0.2157], ["Ga", 0.8333, 0.1667, 0.2157], ["N", 0.1667, 0.6667, 0.229], ["N", 0.3333, 1.0, 0.229], ["N", 0.1667, 0.1667, 0.229], ["N", 0.3333, 0.5, 0.229], ["N", 0.5, 0.8333, 0.229], ["N", 0.5, 0.3333, 0.229], ["N", 0.6667, 0.6667, 0.229], ["N", 0.8333, 1.0, 0.229], ["N", 0.6667, 0.1667, 0.229], ["N", 0.8333, 0.5, 0.229], ["N", 0.0, 0.8333, 0.229], ["N", 1.0, 0.3333, 0.229], ["H", 0.3333, 1.0, 0.2502], ["H", 0.1667, 0.1667, 0.2502], ["H", 0.3333, 0.5, 0.2502], ["H", 0.5, 0.8333, 0.2502], ["H", 0.6667, 0.6667, 0.2502], ["H", 0.6667, 0.1667, 0.2502], ["H", 0.8333, 0.5, 0.2502], ["H", 0.0, 0.8333, 0.2502], ["H", 1.0, 0.3333, 0.2502], ["O", 0.1412, 0.5644, 0.744], ["O", 0.5207, 0.4314, 0.8242], ["N", 0.4406, 0.0439, 0.6783], ["O", 0.3516, 0.8064, 0.9241], ["Si", 0.6219, 0.5105, 0.9408], ["O", 0.0567, 0.2205, 0.6617], ["O", 0.2256, 0.1271, 0.8753], ["N", 0.2617, 0.0765, 0.7581], ["O", 0.8017, 0.7308, 0.7003], ["O", 0.8774, 0.5302, 0.9034], ["O", 0.3898, 0.066, 0.9229], ["Si", 0.5374, 0.1246, 0.7056], ["Si", 0.7403, 0.7288, 0.8943], ["O", 0.8728, 0.1854, 0.8317], ["Si", 0.4272, 0.9251, 0.6568], ["N", 0.0473, 0.588, 0.6239], ["Er", 0.3025, 0.2583, 0.8414], ["Si", 0.692, 0.9985, 0.6322], ["O", 0.0697, 0.8717, 0.7176], ["Si", 0.459, 0.1999, 0.944], ["O", 0.308, 0.2932, 0.7212], ["Si", 0.6864, 0.514, 0.6307], ["O", 0.3979, 0.2047, 0.8072], ["O", 0.5414, 0.0217, 0.7297], ["Si", 0.7378, 0.9885, 0.9029], ["O", 0.7045, 0.2353, 0.7004], ["O", 0.5149, 0.5132, 0.963], ["O", 0.1947, 0.503, 0.6568], ["O", 0.9314, 0.4999, 0.7989], ["O", 0.8149, 0.3909, 0.7496], ["O", 0.6784, 0.3736, 0.6207], ["O", 0.5616, 0.5316, 0.6162], ["O", 0.9877, 0.9673, 0.6757], ["O", 0.4669, 0.3517, 0.7663], ["O", 0.7632, 0.8089, 0.9659], ["O", 0.2626, 0.8639, 0.9688], ["O", 0.064, 0.3074, 0.7473], ["Si", 0.8845, 0.9007, 0.9428], ["Si", 0.2325, 0.7386, 0.9477], ["O", 0.1649, 0.9929, 0.8123], ["O", 0.7747, 0.6741, 0.8665], ["Si", 0.104, 0.4294, 0.7252], ["O", 0.9975, 0.8759, 0.7708], ["O", 0.4161, 0.6629, 0.759], ["Er", 0.1874, 0.9554, 0.8953], ["N", 0.6768, 0.8345, 0.8887], ["O", 0.577, 0.18, 0.9622], ["O", 0.5075, 0.8352, 0.6691], ["Si", 0.5451, 0.3577, 0.7959], ["Si", 0.3027, 0.0577, 0.7921], ["O", 0.8031, 0.1402, 0.6168], ["O", 0.5932, 0.9586, 0.9712], ["O", 0.0282, 0.9874, 0.9604], ["O", 0.023, 0.0619, 0.7359], ["Si", 0.9565, 0.1459, 0.7506], ["Si", 0.4436, 0.9579, 0.9086], ["Si", 0.0059, 0.6299, 0.8203], ["Si", 0.1979, 0.3564, 0.6519], ["Si", 0.9025, 0.4665, 0.8754], ["Er", 0.7024, 0.6405, 0.8254], ["Si", 0.2046, 0.6302, 0.6382], ["O", 0.8303, 0.1184, 0.8824], ["O", 0.4684, 0.6216, 0.6904], ["O", 0.7967, 0.4994, 0.7031], ["Er", 0.4977, 0.6442, 0.6455], ["O", 0.6603, 0.8409, 0.6193], ["O", 0.9834, 0.0252, 0.6224], ["O", 0.8478, 0.0108, 0.9282], ["Si", 0.6987, 0.5633, 0.6962], ["O", 0.1241, 0.2322, 0.8221], ["N", 0.9023, 0.7951, 0.9167], ["O", 0.335, 0.6528, 0.6175], ["O", 0.3647, 0.9375, 0.8796], ["Si", 0.0089, 0.7156, 0.6342], ["Si", 0.8662, 0.2439, 0.8621], ["Si", 0.8182, 0.3758, 0.7156], ["O", 0.6292, 0.8512, 0.7187], ["O", 0.7681, 0.3198, 0.8634], ["Si", 0.5279, 0.7642, 0.7832], ["O", 0.1147, 0.857, 0.618], ["Si", 0.6635, 0.0959, 0.9511], ["O", 0.7097, 0.5165, 0.7868], ["O", 0.2387, 0.6133, 0.964], ["O", 0.2687, 0.7834, 0.6527], ["O", 0.8412, 0.6535, 0.6202], ["Si", 0.3782, 0.4389, 0.7021], ["O", 0.9704, 0.3999, 0.7066], ["N", 0.6187, 0.0361, 0.9174], ["O", 0.8203, 0.2002, 0.962], ["O", 0.1716, 0.7188, 0.8172], ["O", 0.8105, 0.103, 0.7357], ["N", 0.792, 0.5722, 0.9551], ["Si", 0.3836, 0.2383, 0.7421], ["O", 0.6164, 0.9215, 0.7706], ["Si", 0.9651, 0.828, 0.6906], ["O", 0.0777, 0.6966, 0.9345], ["Si", 0.3135, 0.8101, 0.7997], ["O", 0.6305, 0.5942, 0.913], ["Si", 0.7851, 0.4223, 0.7809], ["O", 0.5522, 0.3481, 0.9294], ["O", 0.9193, 0.9605, 0.8202], ["Si", 0.2968, 0.6929, 0.7459], ["O", 0.2429, 0.463, 0.709], ["O", 0.6312, 0.7214, 0.7954], ["O", 0.3513, 0.7551, 0.715], ["O", 0.4248, 0.7638, 0.8079], ["O", 0.6487, 0.2844, 0.794], ["Si", 0.6523, 0.9786, 0.7393], ["Si", 0.0934, 0.9705, 0.7447], ["O", 0.2302, 0.3475, 0.6195], ["Si", 0.4895, 0.77, 0.7007], ["O", 0.6645, 0.5493, 0.6621], ["Si", 0.912, 0.6462, 0.9283], ["O", 0.2761, 0.7939, 0.7668], ["O", 0.3807, 0.9757, 0.8022], ["O", 0.9422, 0.7364, 0.8156], ["O", 0.9686, 0.5887, 0.8522], ["O", 0.3427, 0.3889, 0.6682], ["O", 0.9258, 0.1187, 0.783], ["O", 0.993, 0.7367, 0.6668], ["N", 0.528, 0.9843, 0.6267], ["O", 0.7875, 0.009, 0.6593], ["Si", 0.9635, 0.1292, 0.8153], ["O", 0.0012, 0.391, 0.8746], ["Si", 0.003, 0.8956, 0.8041], ["Si", 0.9528, 0.0561, 0.6537], ["O", 0.5464, 0.4809, 0.71], ["O", 0.3392, 0.1898, 0.9637], ["O", 0.491, 0.2163, 0.7239]]}, "structure_after_r2scan": {"lattice_angstrom": [[9.567, 5.524, 0.0], [-9.567, 5.524, 0.0], [0.0, 0.0, 48.153]], "sites_fractional": [["Ga", 0.0061, 0.5143, 0.5864], ["Ga", 0.1623, 0.8391, 0.5829], ["Ga", 0.9962, 0.0038, 0.5856], ["Ga", 0.173, 0.3391, 0.5841], ["Ga", 0.3371, 0.6731, 0.5797], ["Ga", 0.3332, 0.1694, 0.5773], ["Ga", 0.5035, 0.5045, 0.5802], ["Ga", 0.6686, 0.8377, 0.5815], ["Ga", 0.5055, 0.003, 0.588], ["Ga", 0.6711, 0.3365, 0.5833], ["Ga", 0.8365, 0.6721, 0.5799], ["Ga", 0.8339, 0.1701, 0.581], ["N", 0.1696, 0.6756, 0.569], ["N", 0.3372, 0.0027, 0.5716], ["N", 0.1652, 0.1681, 0.57], ["N", 0.3371, 0.5037, 0.5684], ["N", 0.5031, 0.8404, 0.5688], ["N", 0.5018, 0.3356, 0.5692], ["N", 0.6703, 0.672, 0.5681], ["N", 0.8353, 0.003, 0.5683], ["N", 0.6632, 0.1696, 0.5696], ["N", 0.8381, 0.5041, 0.5695], ["N", 0.998, 0.8411, 0.5685], ["N", 0.0059, 0.3438, 0.5719], ["Ga", 0.166, 0.6672, 0.5289], ["Ga", 0.3348, 0.9983, 0.5293], ["Ga", 0.1641, 0.1662, 0.5288], ["Ga", 0.3333, 0.5001, 0.5283], ["Ga", 0.501, 0.8353, 0.5289], ["Ga", 0.5017, 0.3344, 0.5281], ["Ga", 0.6678, 0.6685, 0.528], ["Ga", 0.834, 0.9999, 0.5287], ["Ga", 0.665, 0.1661, 0.5294], ["Ga", 0.8348, 0.5, 0.529], ["Ga", 0.9997, 0.8352, 0.5286], ["Ga", 0.0012, 0.3359, 0.53], ["N", 0.0, 0.5, 0.5154], ["N", 0.1667, 0.8333, 0.5154], ["N", 0.0, 0.0, 0.5154], ["N", 0.1667, 0.3333, 0.5154], ["N", 0.3333, 0.6667, 0.5154], ["N", 0.3333, 0.1667, 0.5154], ["N", 0.5, 0.5, 0.5154], ["N", 0.6667, 0.8333, 0.5154], ["N", 0.5, 0.0, 0.5154], ["N", 0.6667, 0.3333, 0.5154], ["N", 0.8333, 0.6667, 0.5154], ["N", 0.8333, 0.1667, 0.5154], ["Ga", 0.0, 0.5, 0.4748], ["Ga", 0.1667, 0.8333, 0.4748], ["Ga", 0.0, 0.0, 0.4748], ["Ga", 0.1667, 0.3333, 0.4748], ["Ga", 0.3333, 0.6667, 0.4748], ["Ga", 0.3333, 0.1667, 0.4748], ["Ga", 0.5, 0.5, 0.4748], ["Ga", 0.6667, 0.8333, 0.4748], ["Ga", 0.5, 0.0, 0.4748], ["Ga", 0.6667, 0.3333, 0.4748], ["Ga", 0.8333, 0.6667, 0.4748], ["Ga", 0.8333, 0.1667, 0.4748], ["N", 0.1667, 0.6667, 0.4615], ["N", 0.3333, 1.0, 0.4615], ["N", 0.1667, 0.1667, 0.4615], ["N", 0.3333, 0.5, 0.4615], ["N", 0.5, 0.8333, 0.4615], ["N", 0.5, 0.3333, 0.4615], ["N", 0.6667, 0.6667, 0.4615], ["N", 0.8333, 1.0, 0.4615], ["N", 0.6667, 0.1667, 0.4615], ["N", 0.8333, 0.5, 0.4615], ["N", 0.0, 0.8333, 0.4615], ["N", 1.0, 0.3333, 0.4615], ["Ga", 0.1667, 0.6667, 0.4209], ["Ga", 0.3333, 1.0, 0.4209], ["Ga", 0.1667, 0.1667, 0.4209], ["Ga", 0.3333, 0.5, 0.4209], ["Ga", 0.5, 0.8333, 0.4209], ["Ga", 0.5, 0.3333, 0.4209], ["Ga", 0.6667, 0.6667, 0.4209], ["Ga", 0.8333, 1.0, 0.4209], ["Ga", 0.6667, 0.1667, 0.4209], ["Ga", 0.8333, 0.5, 0.4209], ["Ga", 0.0, 0.8333, 0.4209], ["Ga", 1.0, 0.3333, 0.4209], ["N", 0.0, 0.5, 0.4076], ["N", 0.1667, 0.8333, 0.4076], ["N", 0.0, 0.0, 0.4076], ["N", 0.1667, 0.3333, 0.4076], ["N", 0.3333, 0.6667, 0.4076], ["N", 0.3333, 0.1667, 0.4076], ["N", 0.5, 0.5, 0.4076], ["N", 0.6667, 0.8333, 0.4076], ["N", 0.5, 0.0, 0.4076], ["N", 0.6667, 0.3333, 0.4076], ["N", 0.8333, 0.6667, 0.4076], ["N", 0.8333, 0.1667, 0.4076], ["Ga", 0.0, 0.5, 0.3669], ["Ga", 0.1667, 0.8333, 0.3669], ["Ga", 0.0, 0.0, 0.3669], ["Ga", 0.1667, 0.3333, 0.3669], ["Ga", 0.3333, 0.6667, 0.3669], ["Ga", 0.3333, 0.1667, 0.3669], ["Ga", 0.5, 0.5, 0.3669], ["Ga", 0.6667, 0.8333, 0.3669], ["Ga", 0.5, 0.0, 0.3669], ["Ga", 0.6667, 0.3333, 0.3669], ["Ga", 0.8333, 0.6667, 0.3669], ["Ga", 0.8333, 0.1667, 0.3669], ["N", 0.1667, 0.6667, 0.3536], ["N", 0.3333, 1.0, 0.3536], ["N", 0.1667, 0.1667, 0.3536], ["N", 0.3333, 0.5, 0.3536], ["N", 0.5, 0.8333, 0.3536], ["N", 0.5, 0.3333, 0.3536], ["N", 0.6667, 0.6667, 0.3536], ["N", 0.8333, 1.0, 0.3536], ["N", 0.6667, 0.1667, 0.3536], ["N", 0.8333, 0.5, 0.3536], ["N", 0.0, 0.8333, 0.3536], ["N", 1.0, 0.3333, 0.3536], ["H", 0.3333, 1.0, 0.3325], ["H", 0.1667, 0.1667, 0.3325], ["H", 0.3333, 0.5, 0.3325], ["H", 0.5, 0.8333, 0.3325], ["H", 0.6667, 0.6667, 0.3325], ["H", 0.6667, 0.1667, 0.3325], ["H", 0.8333, 0.5, 0.3325], ["H", 0.0, 0.8333, 0.3325], ["H", 1.0, 0.3333, 0.3325], ["Ga", 0.9982, 0.5012, 0.0052], ["Ga", 0.1762, 0.8381, 0.0016], ["Ga", 0.9992, 0.9929, 0.9973], ["Ga", 0.1656, 0.3284, 0.0054], ["Ga", 0.3241, 0.6568, 0.0], ["Ga", 0.3346, 0.1644, 0.0008], ["Ga", 0.5026, 0.4992, 0.0002], ["Ga", 0.6691, 0.8362, 0.9959], ["Ga", 0.4907, 0.9806, 0.9977], ["Ga", 0.6652, 0.3248, 0.0048], ["Ga", 0.8185, 0.6647, 0.9916], ["Ga", 0.8279, 0.1622, 0.9979], ["N", 0.1626, 0.6638, 0.0152], ["N", 0.339, 0.0047, 0.0152], ["N", 0.1645, 0.1614, 0.0129], ["N", 0.3317, 0.4936, 0.0132], ["N", 0.49, 0.8163, 0.0141], ["N", 0.5012, 0.3315, 0.0139], ["N", 0.665, 0.6651, 0.0131], ["N", 0.8373, 0.0022, 0.0119], ["N", 0.6627, 0.1573, 0.0138], ["N", 0.8298, 0.4969, 0.0129], ["N", 0.998, 0.8241, 0.0104], ["N", 0.9979, 0.3309, 0.012], ["Ga", 0.1678, 0.668, 0.055], ["Ga", 0.3355, 0.0009, 0.0544], ["Ga", 0.1657, 0.1635, 0.0541], ["Ga", 0.3354, 0.5016, 0.0542], ["Ga", 0.4999, 0.8316, 0.0534], ["Ga", 0.4996, 0.3334, 0.0543], ["Ga", 0.6679, 0.668, 0.0527], ["Ga", 0.8331, 0.9991, 0.0525], ["Ga", 0.6654, 0.1635, 0.0539], ["Ga", 0.8322, 0.5019, 0.0539], ["Ga", 0.9982, 0.8305, 0.052], ["Ga", 0.9979, 0.3315, 0.0545], ["N", 0.0, 0.5, 0.0672], ["N", 0.1667, 0.8333, 0.0672], ["N", 0.0, 0.0, 0.0672], ["N", 0.1667, 0.3333, 0.0672], ["N", 0.3333, 0.6667, 0.0672], ["N", 0.3333, 0.1667, 0.0672], ["N", 0.5, 0.5, 0.0672], ["N", 0.6667, 0.8333, 0.0672], ["N", 0.5, 0.0, 0.0672], ["N", 0.6667, 0.3333, 0.0672], ["N", 0.8333, 0.6667, 0.0672], ["N", 0.8333, 0.1667, 0.0672], ["Ga", 0.0, 0.5, 0.1079], ["Ga", 0.1667, 0.8333, 0.1079], ["Ga", 0.0, 0.0, 0.1079], ["Ga", 0.1667, 0.3333, 0.1079], ["Ga", 0.3333, 0.6667, 0.1079], ["Ga", 0.3333, 0.1667, 0.1079], ["Ga", 0.5, 0.5, 0.1079], ["Ga", 0.6667, 0.8333, 0.1079], ["Ga", 0.5, 0.0, 0.1079], ["Ga", 0.6667, 0.3333, 0.1079], ["Ga", 0.8333, 0.6667, 0.1079], ["Ga", 0.8333, 0.1667, 0.1079], ["N", 0.1667, 0.6667, 0.1212], ["N", 0.3333, 1.0, 0.1212], ["N", 0.1667, 0.1667, 0.1212], ["N", 0.3333, 0.5, 0.1212], ["N", 0.5, 0.8333, 0.1212], ["N", 0.5, 0.3333, 0.1212], ["N", 0.6667, 0.6667, 0.1212], ["N", 0.8333, 1.0, 0.1212], ["N", 0.6667, 0.1667, 0.1212], ["N", 0.8333, 0.5, 0.1212], ["N", 0.0, 0.8333, 0.1212], ["N", 1.0, 0.3333, 0.1212], ["Ga", 0.1667, 0.6667, 0.1618], ["Ga", 0.3333, 1.0, 0.1618], ["Ga", 0.1667, 0.1667, 0.1618], ["Ga", 0.3333, 0.5, 0.1618], ["Ga", 0.5, 0.8333, 0.1618], ["Ga", 0.5, 0.3333, 0.1618], ["Ga", 0.6667, 0.6667, 0.1618], ["Ga", 0.8333, 1.0, 0.1618], ["Ga", 0.6667, 0.1667, 0.1618], ["Ga", 0.8333, 0.5, 0.1618], ["Ga", 0.0, 0.8333, 0.1618], ["Ga", 1.0, 0.3333, 0.1618], ["N", 0.0, 0.5, 0.1751], ["N", 0.1667, 0.8333, 0.1751], ["N", 0.0, 0.0, 0.1751], ["N", 0.1667, 0.3333, 0.1751], ["N", 0.3333, 0.6667, 0.1751], ["N", 0.3333, 0.1667, 0.1751], ["N", 0.5, 0.5, 0.1751], ["N", 0.6667, 0.8333, 0.1751], ["N", 0.5, 0.0, 0.1751], ["N", 0.6667, 0.3333, 0.1751], ["N", 0.8333, 0.6667, 0.1751], ["N", 0.8333, 0.1667, 0.1751], ["Ga", 0.0, 0.5, 0.2157], ["Ga", 0.1667, 0.8333, 0.2157], ["Ga", 0.0, 0.0, 0.2157], ["Ga", 0.1667, 0.3333, 0.2157], ["Ga", 0.3333, 0.6667, 0.2157], ["Ga", 0.3333, 0.1667, 0.2157], ["Ga", 0.5, 0.5, 0.2157], ["Ga", 0.6667, 0.8333, 0.2157], ["Ga", 0.5, 0.0, 0.2157], ["Ga", 0.6667, 0.3333, 0.2157], ["Ga", 0.8333, 0.6667, 0.2157], ["Ga", 0.8333, 0.1667, 0.2157], ["N", 0.1667, 0.6667, 0.229], ["N", 0.3333, 1.0, 0.229], ["N", 0.1667, 0.1667, 0.229], ["N", 0.3333, 0.5, 0.229], ["N", 0.5, 0.8333, 0.229], ["N", 0.5, 0.3333, 0.229], ["N", 0.6667, 0.6667, 0.229], ["N", 0.8333, 1.0, 0.229], ["N", 0.6667, 0.1667, 0.229], ["N", 0.8333, 0.5, 0.229], ["N", 0.0, 0.8333, 0.229], ["N", 1.0, 0.3333, 0.229], ["H", 0.3333, 1.0, 0.2502], ["H", 0.1667, 0.1667, 0.2502], ["H", 0.3333, 0.5, 0.2502], ["H", 0.5, 0.8333, 0.2502], ["H", 0.6667, 0.6667, 0.2502], ["H", 0.6667, 0.1667, 0.2502], ["H", 0.8333, 0.5, 0.2502], ["H", 0.0, 0.8333, 0.2502], ["H", 1.0, 0.3333, 0.2502], ["O", 0.1442, 0.5728, 0.7452], ["O", 0.5103, 0.4427, 0.8254], ["N", 0.4391, 0.0428, 0.6792], ["O", 0.3299, 0.7897, 0.9216], ["Si", 0.6233, 0.494, 0.9414], ["O", 0.0552, 0.2208, 0.6617], ["O", 0.2541, 0.1489, 0.8747], ["N", 0.2433, 0.0825, 0.7602], ["O", 0.7943, 0.7334, 0.6995], ["O", 0.9108, 0.5362, 0.9056], ["O", 0.3818, 0.0518, 0.92], ["Si", 0.5279, 0.1255, 0.7069], ["Si", 0.7457, 0.7104, 0.8941], ["O", 0.8567, 0.176, 0.833], ["Si", 0.4254, 0.9273, 0.6573], ["N", 0.0449, 0.5882, 0.6242], ["Er", 0.3013, 0.2908, 0.8437], ["Si", 0.6871, 0.9955, 0.6329], ["O", 0.0599, 0.872, 0.7186], ["Si", 0.4552, 0.1765, 0.9434], ["O", 0.2996, 0.2986, 0.722], ["Si", 0.6827, 0.512, 0.6318], ["O", 0.3741, 0.2145, 0.8096], ["O", 0.5381, 0.0275, 0.7314], ["Si", 0.7335, 0.967, 0.9006], ["O", 0.694, 0.2444, 0.7023], ["O", 0.5142, 0.4967, 0.9632], ["O", 0.1914, 0.5026, 0.6568], ["O", 0.913, 0.4915, 0.8018], ["O", 0.7998, 0.3856, 0.7527], ["O", 0.6754, 0.3733, 0.6206], ["O", 0.5586, 0.5324, 0.6174], ["O", 0.9872, 0.9675, 0.6754], ["O", 0.4561, 0.3531, 0.7672], ["O", 0.7774, 0.8008, 0.9678], ["O", 0.2952, 0.8619, 0.9713], ["O", 0.0672, 0.3129, 0.7485], ["Si", 0.8879, 0.8919, 0.9426], ["Si", 0.237, 0.7322, 0.9493], ["O", 0.1469, 0.985, 0.814], ["O", 0.7716, 0.6377, 0.8679], ["Si", 0.1027, 0.4356, 0.7268], ["O", 0.9832, 0.8705, 0.7715], ["O", 0.417, 0.673, 0.7595], ["Er", 0.2024, 0.9645, 0.8887], ["N", 0.6926, 0.821, 0.8847], ["O", 0.554, 0.1277, 0.9605], ["O", 0.5082, 0.8372, 0.6684], ["Si", 0.529, 0.3622, 0.7976], ["Si", 0.2853, 0.0661, 0.7943], ["O", 0.7984, 0.136, 0.6168], ["O", 0.6054, 0.9372, 0.9707], ["O", 0.0305, 0.9921, 0.9597], ["O", 0.0061, 0.0582, 0.7365], ["Si", 0.9529, 0.1525, 0.7519], ["Si", 0.4349, 0.9403, 0.9064], ["Si", 0.9999, 0.6291, 0.8208], ["Si", 0.1965, 0.357, 0.6522], ["Si", 0.9179, 0.4698, 0.8761], ["Er", 0.6957, 0.6435, 0.8276], ["Si", 0.2024, 0.6307, 0.6386], ["O", 0.8278, 0.1143, 0.8844], ["O", 0.4697, 0.627, 0.6906], ["O", 0.7964, 0.5091, 0.7074], ["Er", 0.4907, 0.6432, 0.6461], ["O", 0.655, 0.8366, 0.6201], ["O", 0.9808, 0.0252, 0.6223], ["O", 0.8298, 0.9857, 0.9285], ["Si", 0.6944, 0.5638, 0.6975], ["O", 0.1088, 0.2225, 0.8263], ["N", 0.906, 0.7841, 0.9175], ["O", 0.3326, 0.6518, 0.6178], ["O", 0.3657, 0.9273, 0.8767], ["Si", 0.0059, 0.7149, 0.6349], ["Si", 0.8629, 0.2393, 0.8637], ["Si", 0.8103, 0.3784, 0.7188], ["O", 0.6316, 0.8637, 0.7184], ["O", 0.7745, 0.3256, 0.8661], ["Si", 0.5248, 0.7725, 0.7845], ["O", 0.1107, 0.8554, 0.6183], ["Si", 0.6612, 0.0675, 0.9489], ["O", 0.6972, 0.5185, 0.789], ["O", 0.2484, 0.6076, 0.9644], ["O", 0.2667, 0.7832, 0.653], ["O", 0.8377, 0.6524, 0.6209], ["Si", 0.3739, 0.4434, 0.7029], ["O", 0.9629, 0.4026, 0.7098], ["N", 0.6061, 0.0036, 0.9158], ["O", 0.8131, 0.1868, 0.9602], ["O", 0.1608, 0.7233, 0.813], ["O", 0.8078, 0.1177, 0.7375], ["N", 0.7911, 0.5587, 0.956], ["Si", 0.3691, 0.2388, 0.7433], ["O", 0.622, 0.9268, 0.7711], ["Si", 0.9597, 0.8282, 0.6911], ["O", 0.0742, 0.6944, 0.9445], ["Si", 0.3088, 0.8245, 0.7981], ["O", 0.6326, 0.5811, 0.9141], ["Si", 0.7673, 0.419, 0.7837], ["O", 0.5597, 0.3295, 0.9312], ["O", 0.9018, 0.952, 0.8208], ["Si", 0.2995, 0.7035, 0.7456], ["O", 0.2393, 0.4704, 0.7091], ["O", 0.6181, 0.7226, 0.7988], ["O", 0.3524, 0.76, 0.7144], ["O", 0.4193, 0.7796, 0.8075], ["O", 0.628, 0.2843, 0.7968], ["Si", 0.6518, 0.9872, 0.7401], ["Si", 0.0792, 0.97, 0.7458], ["O", 0.2302, 0.349, 0.6197], ["Si", 0.4922, 0.7771, 0.7005], ["O", 0.6625, 0.5396, 0.6634], ["Si", 0.9185, 0.6402, 0.9308], ["O", 0.2843, 0.8139, 0.7647], ["O", 0.3697, 0.988, 0.8028], ["O", 0.9288, 0.7307, 0.8173], ["O", 0.9904, 0.5942, 0.8534], ["O", 0.3417, 0.394, 0.6686], ["O", 0.9278, 0.1239, 0.7843], ["O", 0.9893, 0.7357, 0.6676], ["N", 0.5249, 0.9845, 0.6268], ["O", 0.7865, 0.0101, 0.6595], ["Si", 0.9511, 0.1227, 0.8171], ["O", 0.0061, 0.3834, 0.8747], ["Si", 0.9872, 0.8887, 0.8048], ["Si", 0.9511, 0.0561, 0.6537], ["O", 0.5412, 0.4829, 0.711], ["O", 0.339, 0.172, 0.9633], ["O", 0.4692, 0.2079, 0.7248]]}, "definitions": "The barrier for holes is the channel's valence edge less the insulator's, and that for electrons is the insulator's conduction edge less the channel's. By our own rule, the glass's valence edge passes over one filled level for every 20 anions, which in oxides usually puts it 0.2 to 0.7 eV under the highest, and with nitrogen can put it further. Its conduction edge passes over up to as many empty levels that are spread over fewer than ten atoms.", "run_times": ["r²SCAN and HSE06 on the channel's crystal in our DFT code (4 atoms): 11 s on 16 vCPUs (Intel Xeon).", "melt, quench and vibrations of the glass with PET-MAD, 6 runs (114 atoms): 1,240 to 2,476 s each on 4 vCPUs (AMD EPYC, Intel Xeon).", "r²SCAN relaxation of the glass in our DFT code, 6 runs (114 atoms): 163 to 349 s each on 16 vCPUs (AMD EPYC, Intel Xeon).", "levels of the glass in our DFT code, once with HSE06 and twice with dielectric-dependent PBE0, 6 runs (114 atoms): 225 to 334 s each on 16 vCPUs (AMD EPYC, Intel Xeon).", "melt and quench of the insulator on the channel with PET-MAD, 10 runs (297 atoms): 1,537 to 3,090 s each on 16 vCPUs (AMD EPYC).", "r²SCAN relaxation of the stack in our DFT code, 10 runs (387 atoms): 338 to 2,160 s each on 16 vCPUs (AMD EPYC, Intel Xeon)."]}